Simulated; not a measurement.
{"material": "amorphous Zn₆₄Ge₃₀In₆ oxide", "nominal_atomic_percent": {"Ge": 12.88, "In": 2.58, "O": 57.08, "Zn": 27.47}, "how_its_cells_were_made": "The learned potential PET-MAD-S 1.6 cooled 6 melts of about 99 atoms (starting temperature 2900 to 3500 K) at 63 to 78 K/ps, with its pressure corrected to DFT's, to 45% of their starting temperature, and then to 300 K in a few ps. VASP, in r²SCAN+rVV10 without spin, then relaxed each glass's atoms and volume at 0 K. Springs kept the hot anions from pairing. So fast a quench leaves more disorder than a real glass has, and the composition may really crystallise or unmix.", "cell": "Number 6 of 6. One cell's values scatter about the glass's.", "atoms_in_the_cell": {"Ge": 12, "In": 4, "O": 57, "Zn": 27}, "structure": {"method": "A learned potential's quench, last relaxed in r²SCAN+rVV10 by our DFT code.", "cubic_cell_side_angstrom": 10.729, "positions_angstrom": {"Ge": [[6.83, 1.96, 9.86], [6.27, 4.83, 4.88], [0.6, 10.64, 3.36], [9.74, 5.77, 7.6], [1.97, 5.11, 6.79], [6.41, 4.84, 0.69], [5.16, 0.35, 4.99], [10.52, 6.68, 2.2], [3.17, 4.11, 1.34], [3.66, 9.15, 6.92], [8.64, 0.9, 2.31], [8.39, 8.38, 7.1]], "In": [[2.74, 5.92, 4.11], [2.07, 2.69, 8.81], [2.7, 1.07, 1.24], [5.62, 10.06, 1.62]], "O": [[5.94, 5.02, 6.66], [6.96, 3.92, 2.03], [0.1, 10.47, 9.46], [7.67, 1.9, 3.36], [9.12, 7.6, 2.72], [8.31, 1.04, 9.81], [1.94, 9.32, 7.16], [4.37, 7.64, 7.52], [5.63, 0.95, 10.6], [2.2, 5.25, 0.38], [7.24, 7.98, 5.81], [7.82, 5.41, 4.35], [6.02, 8.85, 10.69], [0.72, 7.67, 1.08], [0.63, 6.15, 3.63], [2.45, 5.0, 8.42], [4.77, 5.35, 1.18], [9.14, 1.36, 6.74], [2.79, 8.22, 9.9], [4.02, 2.82, 8.29], [1.1, 1.68, 7.17], [2.65, 0.88, 9.89], [6.35, 8.22, 2.74], [10.08, 3.52, 3.93], [7.32, 6.24, 0.28], [9.87, 6.72, 6.08], [9.61, 0.16, 3.66], [6.66, 3.75, 10.02], [0.78, 10.57, 1.61], [4.28, 9.44, 5.23], [2.12, 6.68, 5.96], [7.73, 10.41, 1.5], [3.98, 1.31, 5.83], [1.63, 2.89, 1.16], [10.66, 6.09, 9.14], [5.05, 6.08, 4.44], [1.27, 9.28, 4.24], [6.52, 2.09, 8.11], [5.64, 3.23, 4.7], [6.77, 0.31, 5.57], [9.56, 2.05, 1.38], [8.76, 4.31, 7.74], [1.6, 1.34, 3.75], [5.12, 0.63, 3.25], [9.9, 5.24, 1.3], [9.88, 9.23, 6.65], [4.23, 2.67, 1.39], [7.5, 9.53, 8.09], [4.48, 10.11, 8.13], [0.28, 4.58, 6.73], [3.28, 7.43, 2.79], [2.74, 4.22, 3.05], [2.78, 3.97, 5.72], [8.95, 8.48, 10.68], [8.38, 6.94, 8.15], [0.13, 3.0, 9.45], [3.48, 9.9, 1.76]], "Zn": [[10.58, 0.11, 7.48], [5.7, 2.53, 2.83], [7.69, 9.8, 10.01], [1.96, 9.9, 9.16], [7.76, 7.45, 4.06], [5.69, 6.99, 6.37], [10.1, 2.87, 7.5], [9.02, 6.65, 10.1], [10.59, 9.31, 0.35], [4.52, 3.15, 6.46], [4.44, 1.09, 8.95], [4.77, 8.49, 9.36], [8.45, 1.43, 5.02], [7.44, 0.56, 7.38], [5.11, 6.81, 2.53], [8.84, 3.79, 2.47], [10.19, 1.4, 10.36], [2.13, 1.87, 5.56], [9.97, 5.21, 4.81], [7.66, 7.97, 1.32], [6.91, 4.07, 7.99], [3.14, 9.19, 3.62], [0.41, 4.33, 0.11], [0.65, 8.17, 5.88], [0.97, 3.17, 3.04], [2.62, 8.15, 1.1], [1.95, 6.48, 9.57]]}}, "density": {"method": "The volume that VASP's r²SCAN+rVV10 gave after the learned potential's quench.", "known_error": "It was 4% from the measured density (root mean square) in 45 oxide glasses and dense films.", "g_per_cm3": 5.39}, "thermal_conductivity": {"method": "Calculated by the harmonic theory of Allen and Feldman, in r²SCAN+rVV10 without spin, by our plane-wave PAW DFT code. That relaxed the cell's atoms again at its volume, to 0.003 eV/Å, and found its force constants by perturbation theory, at 500 eV and Γ. They were interpolated to 4×4×4 wavevectors, with the long-ranged forces of the Born charges. A mode's diffusivity sums its couplings to the others by the heat flux, and we gave that sum's delta function a Gaussian's standard deviation of 0.98 meV, which is four spacings of the lower half of the modes. The modes have Bose–Einstein statistics, and the structure is frozen at every temperature. Anharmonicity, the long free paths of sound waves, any electrons' heat and a film's interfaces are left out.", "known_error": "It usually reads low, and it failed its check on films. For about 55 bulk oxide glasses at room temperature, it gave a median 0.8 of the measured value, and 0.65 to 1.1 for eight in ten. About a quarter of those were measured as diffusivities, which we multiplied by our own heat capacities. For 19 oxide and nitride films the median was 0.8 too, but that range was 0.5 to 1.6, and it predicted the changes between one laboratory's films no better than assuming none. In–Zn and In–Ga–Zn oxides read 0.45 to 0.75, and no oxide of Hf or Zr could be checked. Other temperatures are nearly unchecked, and the cold values can be much lower still, as Si₃N₄'s was at 100 K.", "at_300_k_w_per_m_k": 0.713, "along_x_y_and_z_at_300_k_w_per_m_k": [0.724, 0.695, 0.721], "by_temperature_w_per_m_k": {"100 K": 0.444, "150 K": 0.559, "200 K": 0.632, "250 K": 0.68, "300 K": 0.713, "400 K": 0.754, "500 K": 0.776, "600 K": 0.789}}, "dielectric_response": {"method": "Perturbation theory in r²SCAN+rVV10 by our DFT code, on a shifted 2×2×2 mesh, with the ions' part from the harmonic modes at Γ. One soft mode can dominate that part in a cell.", "known_error": "These weren't themselves checked against measurements. In 356 oxide cells both constants were a median 2% above those of a method in VASP, whose static constant erred by about 25% against measured oxides. That one was 1.6 to 1.8 times too high for five of nine films with much La or Zr, and only 0.4 to 0.6 of the four highest measured constants, those of Nb₂O₅, SrTa₂O₆, LaLuO₃ and a bismuth borate.", "electronic_dielectric_constant": 3.81, "static_dielectric_constant": 12.3, "mean_born_charges_e": {"Ge": 3.25, "In": 3.21, "O": -1.94, "Zn": 2.16}}, "run_times": ["r²SCAN+rVV10 relaxation, perturbation theory with a field and Allen–Feldman sums in our DFT code (100 atoms): 930 s on 16 vCPUs (AMD EPYC)."]}